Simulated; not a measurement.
{"formula": "RbNpSe2", "space_group": "R-3m", "property": "orbital make-up of the electronic states", "method": {"name": "r²SCAN+rVV10, with Löwdin's projections of the states", "program": "our DFT code", "known_error": "In our tests on 61 crystals, our DFT code and VASP agreed within 0.05 eV on a centre and 1 point on a share nine times in ten, but another choice of orbitals often changes a share by 10 to 60% of itself, and typically moves a centre by 0.1 eV, or by 0.3 for an early metal's d and 0.7 for a metal's p."}, "notes": ["Our DFT code projects the states on free atoms' orbitals, made orthogonal by Löwdin's method, and our own script averages over energy, so counts and shares are approximate.", "A shell's centre is the mean energy of the middle 80% of its filled states, over all its element's atoms, and its marks are the means around their 10% and 90% points. Its count includes its share of the bonds, so a formally empty shell has one too.", "Energies are from the valence-band top, and states are counted down to −12 eV, or −17 for Rb 4p, Np 6d and Se 4p. A shell may have gaps between its marks, so its centre is a mean and needn't be a level. Weight in a distant band can pull a mark far out, and the centre too.", "In reality the 5f states of Np are much changed by spin–orbit coupling and by correlation, which are left out, so their figures are only a rough guide.", "The shares of the highest filled and the lowest empty state are means over any states that are degenerate with them. Those within 0.3 eV can differ, since a flatter band nearby can outweigh that state.", "The rest of the states lies in shells that aren't named, such as most elements' outer s, or in no orbital, as between the atoms. Most metals' empty p shells aren't projected on, so their neighbours' counts and shares take in part of that weight.", "The d shell of Np is wide enough to take in part of the neighbours' states, so its weight in the filled states can be too high.", "These states are calculated without spin–orbit coupling, which would split Rb 4p and Se 4p, and could mix or swap the make-up of the band edges.", "The remaining notes are on the crystal's structure and ground state.", "A partly filled 5f shell has several states in r²SCAN, and a calculation can end in one that is up to 0.1 eV per atom above the lowest, with another gap and another ranking of the magnetic orders.", "The ground state's moments on neptunium are the spins alone, without the orbital moments that spin–orbit coupling brings. The real moments on neptunium, and their order, may be quite different, or they may vanish.", "r²SCAN puts the filled 5f levels of neptunium too high and the empty ones too low, so the real gap may be much wider than r²SCAN's.", "The ground state's two gaps alone don't show whether spin–orbit coupling has inverted the bands.", "With spin–orbit coupling a gap in r²SCAN+rVV10 is usually too narrow, unless the bands are inverted, so it needn't be nearer the real one than the gap without.", "r²SCAN+rVV10 can choose the wrong magnetic order, or give one to a crystal that really has none."], "caution": "The crystal's structure or ground state is in some doubt; see the notes after the results.", "structure": {"cell": {"a": 4.328, "c": 23.714}, "sites": [["Rb", "3a", 0, 0, 0], ["Np", "3b", 0, 0, 0.5], ["Se", "6c", 0, 0, 0.234]], "relaxed_in": "r²SCAN+rVV10", "starting_structure": "a calculated one from the Alexandria database"}, "values": {"filled_shells": {"Rb 4p": {"electrons_per_atom": 6.0, "centre_eV": -11.85, "lower_mark_eV": -12.3, "upper_mark_eV": -11.7}, "Np 6d": {"electrons_per_atom": 1.9, "centre_eV": null, "lower_mark_eV": null, "upper_mark_eV": -2.3}, "Np 5f": {"electrons_per_atom": 4.2, "centre_eV": -0.74, "lower_mark_eV": -1.9, "upper_mark_eV": -0.4}, "Se 4p": {"electrons_per_atom": 4.8, "centre_eV": -2.9, "lower_mark_eV": -4.0, "upper_mark_eV": -2.2}}, "shares_within_0.3_eV_of_the_valence_band_top_percent": {"Np 5f": 78, "Se 4p": 18, "Np 6d": 3, "the rest": 2}, "shares_within_0.3_eV_of_the_conduction_band_bottom_percent": {"Np 6d": 60, "Np 5f": 18, "Se 4p": 7, "the rest": 15}, "shares_of_the_highest_filled_state_percent": {"Np 5f": 72, "Se 4p": 27, "the rest": 1}, "shares_of_the_lowest_empty_state_percent": {"Np 6d": 75, "Se 4p": 7, "the rest": 18}, "other_spins_edge_below_the_valence_band_top_eV": 1.83, "other_spins_edge_above_the_conduction_band_bottom_eV": 0.48, "top_and_bottom_have_opposite_spins": false}, "ground_state": {"method": "r²SCAN+rVV10", "program": "our DFT code", "energy_above_hull_meV_per_atom": 0, "magnetic_order": "ferromagnetic", "kind_of_order_is_decided_in_this_method": false}, "notes_on_the_results": {"notes": ["Part of Np 6d lies far down, among the s bands, which pull its lower mark down to −13.0 eV, and can pull its centre too, which comes out at −4.28 eV, so neither is given as a value.", "The highest energy at which Rb 4p holds most of the states is −11.45 eV, and the next band begins 6.80 eV above that.", "The remaining notes are on the crystal's structure and ground state.", "The magnetic order is undecided, since the lowest states are too close to rank with confidence.", "A distortion to a lower symmetry strains the crystal by up to 0.2%, which is averaged out in the structure that is given."]}, "run_times": {"this_property": ["Our DFT code, r²SCAN+rVV10 single point with density of states (4 atoms, 256 k-points, 1,792-point k-mesh for the density of states, spin-polarised): 48 s on 16 vCPUs (Intel Xeon)."]}}